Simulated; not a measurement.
{"formula": "K3AmF7", "space_group": "Cm", "property": "magnetic ground state among collinear orders", "method": {"name": "r²SCAN", "program": "dft", "known_error": "On compounds of Ce, Yb and the actinides in our tests, it told rightly whether a magnet has a net moment or is an antiferromagnet in 29 of 41, and gave moments to 30 of 43 that have no magnetic order."}, "notes": ["The moments are spins alone, and a site's is that within a sphere whose radius is about 0.4 of its atom's shortest bond.", "The values with spin–orbit coupling rest on a further run, with no atom moved and the spins started along c. All the others leave it out.", "Nearly all the compounds of Am from which the hull is built are copies of like elements' compounds, so a missing competing phase is likelier than usual.", "A partly filled 5f shell has several states in r²SCAN, and a calculation can end in one that is up to 0.1 eV per atom above the lowest, with another gap and another ranking of the magnetic orders. In our tests against measurement, r²SCAN bound trivalent americium too weakly, by about 0.8 eV for each Am atom, and tetravalent by 0.4. So it can make americium divalent where it really isn't.", "The moments on americium are the spins alone, without the orbital moment, which opposes the spin and is usually as large or larger. The real moments on americium, and their order, may be quite different, or they may vanish.", "r²SCAN puts the filled 5f levels of americium too high and the empty ones too low, so the real gap may be much wider than r²SCAN's, as it was by 1.5 to 2 eV in our tests of three dioxides.", "With spin–orbit coupling a gap in r²SCAN is usually too narrow, so it needn't be nearer the real one than the gap without."], "caution": "Some of these results are doubtful; see the notes after them.", "values": {"magnetic_order": "ferromagnetic", "kind_of_order_is_decided_in_this_method": false, "net_moment_μB_per_formula_unit": 5.0, "magnetisation_T": 0.28, "site_moments_μB": {"Am": 4.53}, "with_spin_orbit": {"sizes_of_spin_moments_μB": {"Am": 4.34}, "net_spin_moment_μB_per_formula_unit": 4.83}, "without_it_on_the_same_k_points": {"sizes_of_spin_moments_μB": {"Am": 4.53}, "net_spin_moment_μB_per_formula_unit": 5.0}, "list_of_orders": [{"order": "parallel spins", "energy_meV_per_magnetic_atom": 0}, {"order": "spins opposed in none of the Am–Am pairs at 5.99 Å, all at 7.10 Å and all at 7.15 Å", "energy_meV_per_magnetic_atom": 0.1}, {"order": "spins opposed in all of the Am–Am pairs at 5.99 Å, all at 7.10 Å and none at 7.15 Å", "energy_meV_per_magnetic_atom": 0.1}, {"order": "spins opposed in half of the Am–Am pairs at 5.99 Å, half at 7.10 Å and all at 7.15 Å", "energy_meV_per_magnetic_atom": 0.1}]}, "structure": {"cell": {"a": 8.757, "b": 8.176, "c": 7.154, "beta": 125.88}, "sites": [["K", "2a", 0, 0, 0], ["K", "4b", -0.0026, 0.2658, 0.5221], ["Am", "2a", 0.4565, 0, 0.9891], ["F", "2a", 0.1347, 0, 0.7616], ["F", "2a", 0.3631, 0, 0.2246], ["F", "2a", 0.6496, 0, 0.8825], ["F", "4b", 0.1197, 0.3063, 0.2378], ["F", "4b", 0.3615, 0.2147, 0.7659]], "relaxed_in": "r²SCAN", "starting_structure": "a guess, made by putting other elements into another crystal's structure, with its cell estimated from like compounds, by learned potentials and a fit to DFT's volumes"}, "ground_state": {"method": "r²SCAN", "program": "dft", "energy_above_hull_meV_per_atom": 17}, "notes_on_the_results": {"notes": ["By their coarse meshes of k-points, the list's energies can be several meV off.", "The lowest orders that were compared lie within 1 meV per magnetic atom of each other, so in this method the crystal would order only below about 10 K, if at all, unless other pairs of spins couple more strongly.", "The magnetic order is undecided, since the lowest states are too close to rank with confidence. One of them has opposed spins and no net moment, and the values are for another.", "This is the lowest state found from six collinear starts. The list's distances and energies, per Am, are from rougher runs with fewer k-points, on the structure relaxed from parallel spins. With the full k-points, and relaxed only where that promised a gain, the best other state lies 0.1 meV per Am higher. The list leaves out further states, from +0.1 up."]}}